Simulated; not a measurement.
{"formula": "Bi", "space_group": "Cmce", "property": "surface energy and work function", "of": {"face": "(0 0 1)", "termination": "half a plane of Bi, with Bi at 1.04 Å beneath it as cut"}, "method": {"name": "r²SCAN+rVV10 on a slab", "program": "dft", "known_error": "In our r²SCAN tests, work functions were 0.2 eV too low on average and up to 0.7 (37 faces of 16 crystals), and five elements' mean surface energies within 21% of measurement; compounds' are untested."}, "notes": ["The surface stress is rough: in our test on one face of a metal, it went from 0.8 to 1.9 N/m with the mesh and the thickness.", "The cut leaves half of one plane on each side, and a face that ends in a whole plane can have very different values.", "The cut breaks 28.5 Bi–Bi (3.24 to 3.52 Å) bonds per nm², for the two new faces together.", "The slab is bare and stoichiometric. A learned potential (PET-OMat) chose its cut and starting positions, from which r²SCAN+rVV10 relaxed it, with its middle held. A reconstruction may have been missed, and no other thickness was tried.", "The values leave out spin–orbit coupling."], "caution": "Some of these results are doubtful; see the notes after them.", "values": {"surface_energy_J_per_m2": 0.49, "work_function_eV": 4.21, "tensile_surface_stress_averaged_over_directions_N_per_m": 0.3, "outer_atoms_move_out_from_slab_middle_A": {"Bi": -0.79}}, "measured": ["Measured on Bi (phase not stated): mean surface energy 0.501 J/m² (509 to 518 K).", "Measured on Bi (phase not stated): mean surface energy 0.55 J/m² (523 K, approximate value).", "Measured on Bi (rhombohedral, R-3m): work function 4.34 eV.", "Measured on Bi (α-As type, R-3m): work function 4.3 eV.", "Measured on Bi (R-3m): work function 4.22 eV (relatively uncertain, photoemission)."], "structure": {"cell": {"a": 11.598, "b": 6.644, "c": 6.58}, "sites": [["Bi", "8d", 0.1999, 0, 0], ["Bi", "8f", 0, 0.1873, 0.3422]], "relaxed_in": "r²SCAN+rVV10", "starting_structure": "a calculated one from the Materials Project", "slab": {"atoms": 16, "thickness_A": 13.2, "surface_cell": {"a": 6.68, "b": 6.68, "gamma": 120.4}}}, "ground_state": {"method": "r²SCAN+rVV10", "program": "dft", "energy_above_hull_meV_per_atom": 123, "magnetic_order": "none"}, "notes_on_the_results": {"notes": ["Relaxing forms new Bi–Bi bonds of 3.21 Å in place of severed ones.", "It moves Bi atoms by up to 1.8 Å, so the values are of a face that has rearranged, and may no longer end as it was cut.", "Another cut of this face, which the learned potential puts about as low or lower, wasn't calculated to the end or failed a check.", "The remaining notes are on the crystal's structure and ground state.", "Started from a learned potential's guess instead, DFT relaxes the crystal into another form, with space group Fmmm and 33.08 Å³ per atom, which is 44 meV per atom lower.", "The crystal lies 123 meV per atom above another structure of this formula, a measured one (COD 9009658) in space group R-3m."]}, "run_times": {"this_property": ["The learned potential PET-OMat, first guess at the structure, which DFT may not use (8 atoms): 10 s on 4 vCPUs (AMD EPYC).", "The learned potential PET-OMat, screening and relaxations of candidate slabs, 3 runs (at most 112 atoms): from 45 s (1 face) to 6.1 min (12 faces) on 16 vCPUs (AMD EPYC), summing to 8.4 min.", "r²SCAN+rVV10 relaxation in a fixed cell, 6 runs (cell with vacuum): from 25 s (16 atoms, 36 k-points, 7 steps) to 3.9 min (32 atoms, 18 k-points, 17 steps) on 16 vCPUs, summing to 8.8 min.", "r²SCAN+rVV10 single point, 9 runs: from 17 s (8 atoms, 810 k-points) to 58 s (8 atoms, 1,035 k-points) on 16 vCPUs (Intel Xeon), summing to 6.5 min.", "Together these used 6.3 vCPU-hours.", "These runs were for 6 cuts of its faces together."]}}